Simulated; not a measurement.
{"formula": "Sc4PdIn3", "space_group": "P4/mmm", "property": "orbital make-up of the electronic states", "method": {"name": "r²SCAN, with Löwdin's projections of the states", "program": "our DFT code", "known_error": "In our tests on 61 crystals, our DFT code and VASP agreed within 0.05 eV on a centre and 1 point on a share nine times in ten, but another choice of orbitals often changes a share by 10 to 60% of itself, and typically moves a centre by 0.1 eV, or by 0.3 for an early metal's d and 0.7 for a metal's p."}, "notes": ["Our DFT code projects the states on free atoms' orbitals, made orthogonal by Löwdin's method, and our own script averages over energy, so counts and shares are approximate.", "A shell's centre is the mean energy of the middle 80% of its filled states, over all its element's atoms, and its marks are the means around their 10% and 90% points. Its count includes its share of the bonds, so a formally empty shell has one too.", "Energies are from the Fermi level, and states are counted down to −12 eV, or −17 for Sc 3d, In 5s and In 5p. A shell may have gaps between its marks, so its centre is a mean and needn't be a level. Weight in a distant band can pull a mark far out, and the centre too.", "Densities of states are of both spins, and are converged to about 5%, except beside narrow peaks and in dips. Those at the Fermi level are averaged over about 0.1 eV, so beside a steep edge they take in its tail.", "The rest of the states lies in shells that aren't named, such as most elements' outer s, or in no orbital, as between the atoms. Most metals' empty p shells aren't projected on, so their neighbours' counts and shares take in part of that weight.", "The d shell of Sc is wide enough to take in part of the neighbours' states, so its weight in the filled states and at the Fermi level can be too high.", "These states are calculated without spin–orbit coupling, which would split In 5p.", "The remaining notes are on the crystal's structure and ground state.", "r²SCAN can give a metal moments that are too large, or that the real one lacks, and can choose the wrong order."], "caution": "The crystal's structure or ground state is in some doubt; see the notes after the results.", "structure": {"cell": {"a": 3.266, "c": 15.975}, "sites": [["Sc", "2g", 0, 0, 0.1026], ["Sc", "2g", 0, 0, 0.3672], ["Pd", "1c", 0.5, 0.5, 0], ["In", "1d", 0.5, 0.5, 0.5], ["In", "2h", 0.5, 0.5, 0.2354]], "relaxed_in": "r²SCAN", "starting_structure": "a calculated one from the Alexandria database"}, "values": {"filled_shells": {"Sc 3d": {"electrons_per_atom": 1.8, "centre_eV": -1.78, "lower_mark_eV": -4.8, "upper_mark_eV": -0.3}, "Pd 4d": {"electrons_per_atom": 9.3, "centre_eV": -3.81, "lower_mark_eV": -4.5, "upper_mark_eV": -2.6}, "In 5s": {"electrons_per_atom": 1.2, "centre_eV": -5.93, "lower_mark_eV": -8.0, "upper_mark_eV": -2.8}, "In 5p": {"electrons_per_atom": 2.5, "centre_eV": -2.54, "lower_mark_eV": -6.2, "upper_mark_eV": -0.7}}, "states_at_the_fermi_level_per_eV_per_atom": 0.62, "mean_states_per_eV_per_atom_in_ranges_from_the_fermi_level": {"−1.5 to 0 eV": 0.58, "−0.3 to 0 eV": 0.53, "0 to 0.3 eV": 0.63, "0 to 1.5 eV": 0.95}, "shares_at_the_fermi_level_percent": {"Sc 3d": 72, "In 5p": 15, "Pd 4d": 4, "In 5s": 1, "the rest": 8}, "states_at_the_fermi_level_per_eV_per_atom_of_its_element": {"Sc 3d": 0.89, "Pd 4d": 0.19, "In 5s": 0.021, "In 5p": 0.25}}, "ground_state": {"method": "r²SCAN", "program": "our DFT code", "energy_above_hull_meV_per_atom": 38, "magnetic_order": "antiferromagnetic", "kind_of_order_is_decided_in_this_method": false}, "notes_on_the_results": {"notes": ["Within 1.5 eV of the Fermi level the density of states, per eV and atom and averaged over about 0.1 eV, is highest (1.36) at +1.30 eV. Within 1.5 eV of the Fermi level it is lowest (0.45) at −0.30 eV.", "The remaining notes are on the crystal's structure and ground state.", "The magnetic order is undecided, since the lowest states are too close to rank with confidence."]}, "run_times": {"this_property": ["Our DFT code, r²SCAN single point with density of states (16 atoms, 363 k-points, 1,200-point k-mesh for the density of states, spin-polarised): 1.8 min on 16 vCPUs (Intel Xeon)."]}}